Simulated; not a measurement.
{"formula": "Al4SiC4", "space_group": "P6_3mc", "property": "lattice thermal conductivity", "of": {"temperature_K": 300}, "method": {"name": "the phonons' Boltzmann equation with three-phonon, four-phonon and isotope scattering, and wave-like tunnelling between branches, on forces from r²SCAN", "program": "The DFT code, phono3py 4.13 and FourPhonon 1.3, with our own scripts for the force constants", "known_error": "In our test of r²SCAN near 300 K on 44 crystals that are bonded in three dimensions, it lay typically 13% above single crystals' measured values and 50% above polycrystals', and one in ten was off by a factor of 2."}, "notes": ["The crystal is taken as perfectly ordered, and any mixing of its elements on one kind of site, as in a solid solution, would usually lower the conductivity, and greatly if their masses differ widely.", "The conductivity is a mean over directions, for the perfect lattice as it is at 0 K, whether or not that survives to this temperature.", "The force constants were fitted to the forces in 78 randomly displaced supercells, with Born charges found by perturbation theory with r²SCAN.", "The strongest bonds set the cubic forces' share, which says little of a loosely held atom.", "The carriers' medians are weighted by the heat that each mode carries, and that of the free path needn't be the product of the other two. These medians follow whichever modes still carry the heat, so more scattering can raise them.", "Branches are counted from the lowest at each wavevector.", "The phonons' mesh has 363 wavevectors, and a listed mode's share of the heat is that of all its equivalent wavevectors together. The modes nearest Γ also stand for the longer waves that the mesh misses, so their shares, and those of the lowest frequencies, depend on the mesh.", "Tunnelling between branches is in the conductivity, and is left out of the shares of the heat and of the medians. Tunnelling isn't calculated again for any figure in grains, with one isotope or without four-phonon scattering.", "The grains' walls are taken to scatter every phonon.", "Wavevectors q are in the reciprocal axes of the conventional cell.", "The remaining notes are on the crystal's structure and ground state.", "The gap in r²SCAN is typically 20 to 30% too narrow, by our tests."], "caution": "The crystal's structure or ground state is in some doubt; see the notes after the results.", "values": {"conductivity_W_per_m_K": 28, "conductivity_by_axis_W_per_m_K": {"a": 32, "b": 32, "c": 20}, "isotopically_pure_conductivity_W_per_m_K": 29, "conductivity_in_100_nm_grains_W_per_m_K": 17, "lattice_thermal_diffusivity_mm2_per_s": 12, "isochoric_heat_capacity_MJ_per_m3_K": 2.35, "heat_carriers": {"median_free_path_nm": 48, "median_speed_km_per_s": 5.5, "median_lifetime_ps": 9.8, "percent_of_heat_capacity_that_carries_half_the_heat": 1.8}, "frequency_below_which_heat_is_carried_cm-1": {"50%": 149, "90%": 366}, "percent_of_heat_by_frequency_cm-1": {"0 to 50": 6, "50 to 100": 21, "100 to 150": 24, "150 to 200": 11, "200 to 250": 11, "250 to 300": 6, "300 to 350": 10, "350 to 400": 6, "400 to 450": 3, "over 450": 3}, "percent_of_heat_by_branch": {"1": 12, "2": 15, "3": 8, "4": 10, "5": 9, "6": 3, "7 to 54": 42}, "modes_that_carry_the_most_heat": [{"branch": 5, "at": "q = (1/11, 0, 1/3)", "equivalent_wavevectors": 12, "frequency_cm-1": 125, "speed_km_per_s": 10, "lifetime_ps": 14, "percent_of_heat": 6.3}, {"branch": 2, "at": "q = (1/11, 0, 0)", "equivalent_wavevectors": 6, "frequency_cm-1": 67, "speed_km_per_s": 6.3, "lifetime_ps": 43, "percent_of_heat": 4.6}, {"branch": 2, "at": "q = (1/11, 0, 1/3)", "equivalent_wavevectors": 12, "frequency_cm-1": 79, "speed_km_per_s": 6.5, "lifetime_ps": 22, "percent_of_heat": 4.1}, {"branch": 4, "at": "q = (1/11, 0, 0)", "equivalent_wavevectors": 6, "frequency_cm-1": 116, "speed_km_per_s": 10, "lifetime_ps": 14, "percent_of_heat": 4.0}, {"branch": 1, "at": "q = (1/11, 0, 1/3)", "equivalent_wavevectors": 12, "frequency_cm-1": 74, "speed_km_per_s": 5.9, "lifetime_ps": 24, "percent_of_heat": 3.6}, {"branch": 1, "at": "q = (0, 0, 1/3)", "equivalent_wavevectors": 2, "frequency_cm-1": 32, "speed_km_per_s": 6.2, "lifetime_ps": 230, "percent_of_heat": 3.2}, {"branch": 2, "at": "q = (0, 0, 1/3)", "equivalent_wavevectors": 2, "frequency_cm-1": 32, "speed_km_per_s": 6.2, "lifetime_ps": 230, "percent_of_heat": 3.2}, {"branch": 1, "at": "q = (1/11, 0, 0)", "equivalent_wavevectors": 6, "frequency_cm-1": 67, "speed_km_per_s": 5.8, "lifetime_ps": 28, "percent_of_heat": 2.6}], "heat_capacity_weighted_anharmonic_linewidth_percent_of_frequency": 0.89, "cubic_forces_at_classical_thermal_displacements_percent_of_harmonic": 13, "four_phonon_percent_of_heat_carrying_phonons_scattering": 3, "tunnelling_percent_of_conductivity": 1}, "structure": {"cell": {"a": 3.276, "c": 21.687}, "sites": [["Al", "2a", 0, 0, 0], ["Al", "2b", "1/3", "2/3", 0.0849], ["Al", "2b", "1/3", "2/3", 0.3035], ["Al", "2b", "1/3", "2/3", 0.8956], ["Si", "2a", 0, 0, 0.1858], ["C", "2a", 0, 0, 0.1], ["C", "2a", 0, 0, 0.3488], ["C", "2b", "1/3", "2/3", 0.2132], ["C", "2b", "1/3", "2/3", 0.9836]], "relaxed_in": "r²SCAN", "starting_structure": "a measured one from the Crystallography Open Database"}, "ground_state": {"method": "r²SCAN", "program": "dft", "energy_above_hull_meV_per_atom": 51, "magnetic_order": "none"}, "notes_on_the_results": {"notes": ["The conductivity would be 4% higher without four-phonon scattering, and 2% lower in the relaxation-time approximation.", "Our own correction for the longest sound waves, which phono3py's mesh samples poorly, gives 10% of the conductivity.", "A separate calculation of its harmonic spectrum, by frozen waves, found no imaginary mode at its own wavevectors.", "The remaining notes are on the crystal's structure and ground state.", "Learned potentials relaxed some other structures of this formula and put them higher, and DFT didn't calculate them, so one may still be lower."]}, "run_times": {"this_property": ["Drawing of randomly displaced supercells: 2 s on 4 vCPUs (AMD EPYC).", "r²SCAN single point, 82 runs: from 4 s (54 atoms, 9 k-points) to 22 s (90 atoms, 10 k-points) on 16 vCPUs (AMD EPYC), summing to 15 min.", "r²SCAN DFPT permittivity and Born charges with their ground state (18 atoms, 128 k-points, 128-point k-mesh for the field's response in a reduced basis): 66 s on 16 vCPUs (AMD EPYC).", "phono3py and FourPhonon, phonon Boltzmann transport with three-phonon scattering and randomly sampled four-phonon processes, after a fit of force constants to given forces (18 atoms, 363 three-phonon q-points): 4.2 min on 16 vCPUs (Intel Xeon).", "Together these used 5.4 vCPU-hours."]}}